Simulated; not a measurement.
{"formula": "SrCu2GaF8", "space_group": "P-1", "property": "orbital make-up of the electronic states", "method": {"name": "r²SCAN+U (U = 3 eV on Cu), with Löwdin's projections of the states", "program": "our DFT code", "known_error": "In our tests on eleven compounds of Cr to Ni, VASP's U, which acts on other orbitals than our DFT code's, gave the d states 1 to 9 points more of the valence edge, in one made the lowest empty state another band's, and moved the d states' centre up by up to 0.4 eV and the anion's p down by up to 0.6 in the five where those were compared, while another choice of orbitals often changes a share by 10 to 60% of itself."}, "notes": ["Our DFT code projects the states on free atoms' orbitals, made orthogonal by Löwdin's method, and our own script averages over energy, so counts and shares are approximate.", "A shell's centre is the mean energy of the middle 80% of its filled states, over all its element's atoms, and its marks are the means around their 10% and 90% points. Its count includes its share of the bonds, so a formally empty shell has one too.", "What a shell has below the lowest energy that is counted, as in the 2s bands of N, O and F, is left out, so its count can be short.", "Energies are from the Fermi level, and states are counted down to −12 eV, or −17 for Ga 4s. A shell may have gaps between its marks, so its centre is a mean and needn't be a level. Weight in a distant band can pull a mark far out, and the centre too.", "The U lowers the filled states of the shell that it acts on and raises the empty ones, so these figures depend on its size.", "Densities of states are of both spins, and are converged to about 5%, except beside narrow peaks and in dips. Those at the Fermi level are averaged over about 0.1 eV, so beside a steep edge they take in its tail.", "The rest of the states lies in shells that aren't named, such as most elements' outer s, or in no orbital, as between the atoms. Most metals' empty p shells aren't projected on, so their neighbours' counts and shares take in part of that weight.", "The empty d shell of Sr is projected on for the shares, and not for the counts.", "The d shell of Sr is wide enough to take in part of the neighbours' states, so its weight at the Fermi level can be too high.", "The remaining notes are on the crystal's structure and ground state.", "r²SCAN+U can choose the wrong magnetic order, or give one to a crystal that really has none."], "caution": "The crystal's structure or ground state is in some doubt; see the notes after the results.", "structure": {"cell": {"a": 4.659, "b": 5.006, "c": 6.959, "alpha": 81.23, "beta": 86.11, "gamma": 86.48}, "sites": [["Sr", "1a", 0, 0, 0], ["Cu", "2i", 0.4676, 0.4765, 0.2556], ["Ga", "1b", 0, 0, 0.5], ["F", "2i", 0.156, 0.7718, 0.7187], ["F", "2i", 0.1801, 0.793, 0.3137], ["F", "2i", 0.3052, 0.2348, 0.4781], ["F", "2i", 0.4008, 0.28, 0.9752]], "relaxed_in": "r²SCAN+U (U = 3 eV on Cu)", "starting_structure": "a calculated one from the Alexandria database"}, "values": {"filled_shells": {"Cu 3d": {"electrons_per_atom": 9.5, "centre_eV": -3.09, "lower_mark_eV": -5.7, "upper_mark_eV": -2.1}, "Ga 4s": {"electrons_per_atom": 0.4, "centre_eV": -9.28, "lower_mark_eV": -9.4, "upper_mark_eV": -7.4}, "Ga 4p": {"electrons_per_atom": 0.5, "centre_eV": -7.24, "lower_mark_eV": -7.9, "upper_mark_eV": -5.2}, "F 2p": {"electrons_per_atom": 5.7, "centre_eV": -5.7, "lower_mark_eV": -7.5, "upper_mark_eV": -4.0}}, "states_at_the_fermi_level_per_eV_per_atom": 0.47, "mean_states_per_eV_per_atom_in_ranges_from_the_fermi_level": {"−1.5 to 0 eV": 0.054, "−0.3 to 0 eV": 0.27, "0 to 0.3 eV": 0.28, "0 to 1.5 eV": 0.057}, "shares_at_the_fermi_level_percent": {"Cu 3d": 82, "F 2p": 14, "the rest": 4}, "states_at_the_fermi_level_per_eV_per_atom_of_its_element": {"Sr 4d": 0.019, "Cu 3d": 2.32, "Ga 4s": 0.017, "Ga 4p": 0.015, "F 2p": 0.096}}, "ground_state": {"method": "r²SCAN+U", "program": "our DFT code", "energy_above_hull_meV_per_atom": 111, "magnetic_order": "ferromagnetic", "kind_of_order_is_decided_in_this_method": false}, "notes_on_the_results": {"notes": ["Within 1.5 eV of the Fermi level the density of states, per eV and atom and averaged over about 0.1 eV, is highest (0.47) at the Fermi level. It stays above half of that from −0.18 to +0.18 eV. Unaveraged, it is under 0.002, as in a gap or a very light band, from about −2.17 to −0.27 eV.", "The remaining notes are on the crystal's structure and ground state.", "The lowest calculated mixture of competing phases rests on the fitted energy of Cu, with which that metal's compounds are usually off by 0.1 eV for each of its atoms, and seldom by over 0.3. Alloys and other metal-rich compounds of Cu are left out in r²SCAN+U, and one of them might lower the mixture.", "The magnetic order is undecided, since the lowest states are too close to rank with confidence.", "The electrons with a U may settle in several states, and this is the lowest that a search found in this cell.", "The ground state's Fermi level lies about 0.2 eV above a gap of about 1.9 eV, with 1 electron between them for every 12 atoms, and about 0.2 eV below a gap of about 1.5 eV, with 1 hole between them for every 12 atoms.", "The crystal comes out as a metal with its U, which suits insulators: a U favours moments, and an order of charges or orbitals that would open a gap can be missed."]}, "run_times": {"this_property": ["Our DFT code, r²SCAN+U single point with density of states, 2 runs (12 atoms, 280 k-points, 1,820-point k-mesh for the density of states, spin-polarised): 2.0 to 2.5 min each on 16 vCPUs (AMD EPYC).", "Of these, the runs added for the analysis of the shells (methods run: r²SCAN+U) used 32 vCPU-minutes.", "Of these, the runs added for the analysis of the Fermi level (methods run: r²SCAN+U) used 41 vCPU-minutes.", "A calculation may also rest on runs that weren't added for it."]}}